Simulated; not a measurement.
{"subject": "A step of wet etching: the Sn–O bond of Sn(OH)₂F–OSn(OH)₃, attacked in water by H₂O₂, keeping its O–O bond, with 3 further water molecules", "context": "The cluster is a free molecule that stands for one site of SnO₂, with no lattice to hold it. A metal starts with at most four neighbours here, fewer than it has in many solids, and so may react far more easily than its film. Its levels include its uptake of water, which is taken to be fast, so they aren't like for like with a nonmetal's. It can take up only the case's own few waters, which it shares with any second metal, so it may still have too few. The etchant is met in peroxide baths. Clusters and etchants are crossed systematically, so this needn't be a workable etch, and one step's rate isn't a film's etch rate.", "cluster_smiles": "[OH][Sn]([OH])([OH])[O:2][Sn:1]([OH])([OH])[F]", "etchant_smiles": "[OH:3]O", "numbered_atoms": "1 is the centre, 2 leaves it, and 3 or an atom like it attacks. Protons on N, O, S and halogens are free to move, so the names are of the starting forms.", "total_charge": 0, "method": {"search": "A learned potential (OrbMol-v2), with a correction for the solvent that we fitted to DFT, searched at random for the complexes, intermediates and saddles, with protons passing directly or by way of the other molecules. It kept only paths on which the named etchant breaks the named bond, though a water may bind the centre too, and which leave the cluster's other bonds whole. So an attack by another of the molecules, on another bond or on a capping group may be faster. It also left out structures with a further bridge to a metal, which can be much lower. Most of that search ran on a quicker network that we taught to copy the potential, which then refined the lowest. A second search tried more of the waters on each metal, and other ways of sharing them and their protons, at the minima and saddles of the likelier paths, and a third did so again at those that then seemed to decide the barrier. DFT converged those that seemed clearly lower, and ωB97M-V chose among them. B3LYP-D4 binds each of a metal's ligands about 10 kJ/mol more weakly than ωB97M-V. That, and its liking for H₃O⁺, were then allowed for in choosing those forms, the paths and the side wells. All structures are closed shells, so no path by way of radicals, or of the solid's own electrons and holes, was searched.", "structures_and_vibrations": "B3LYP-D4 in PySCF, in a C-PCM continuum of water with SMD's radii (but at least 2 Å for metals), then converged the lowest candidates, followed each saddle downhill to both its ends by relaxations in short steps, and gave the vibrations, by differences of its forces. Its basis is def2-SVP on H to F, and def2-TZVP on heavier atoms without the main groups' f functions, with diffuse functions on N, chalcogens and halogens. Every structure, vibration and energy here is from DFT or beyond. ", "energies": "Final energies are single points by PySCF, in the def2-TZVPD basis with density fitting, in SMD's continuum of water at 25 °C, with SMD18's radii for Br and I and at least 2 Å for each metal. Elements past Kr have def2's scalar-relativistic core potentials, and there is no other relativity, no spin–orbit coupling and no counterpoise correction. The second continuum is C-PCM, with 1.2 times the van der Waals radii (1.32 Å for H, and at least 2.4 Å for metals) and no surface tensions. The values in a vacuum are on the same structures. There most ions with two or more negative charges don't bind their last electrons, which only the basis holds in. CCSD(T) is a composite estimate of its basis limit in a vacuum, with ωB97M-V's solvation energy added: Hartree–Fock in quadruple zeta, MP2's correlation extrapolated from triple and quadruple zeta (both by PySCF), and Psi4's DLPNO-CCSD(T) less its local MP2 in triple zeta, with its normal cut-offs, but for a tight one on pairs and looser ones on triples. The bases are jun-cc-pV(n+d)Z for H, B to F and Al to Cl, cc-pwCVnZ for the d block, and aug-cc-pwCVnZ less its highest diffuse shell for the heavier p block, with core potentials from Cu on. The d block's outer cores and the heavier p block's d shells are correlated, and other cores are frozen. On 14 small reactions of ours, the local approximation was 0.014 eV (0.6% of their mean size) from canonical CCSD(T) on average, and at most 0.04 eV (3%), and bound every complex a little too weakly.", "charges_and_bond_orders": "Charges, Wiberg's bond orders (both in intrinsic atomic orbitals) and frontier levels are ωB97M-V's in SMD. Atoms are numbered by their lines in that point's own structure, and angles are in degrees.", "free_energies": "A free energy adds to each method's energy the zero-point and thermal terms of a rigid rotor and harmonic oscillator, with Grimme's free-rotor entropy for soft modes, at 1 mol/L. Each state is the lowest arrangement that was found for it, with no symmetry number or entropy of conformers, so values are for one bond. Changes of conformer and of hydrogen bonds, the moves of protons away from an intermediate's centre or within the reactants' and products' complexes, and a metal's uptake of water are all taken to be fast.", "barriers_and_rates": "The barrier is the largest rise in free energy along the path, from the separate reactants, their complex, or any intermediate that is reached before that rise's top. B3LYP-D4, with estimated thermal terms, judges which minima off the path are so reached. But where such a minimum seemed deep enough to raise the barrier, and its way in lay within about 30 kJ/mol of that top, ωB97M-V at 25 °C settles it for all methods. Every method's barrier is along the path that is lowest by ωB97M-V, which needn't be its own lowest. Rates are Eyring's, with no tunnelling or recrossing. The continuum is that of pure water at 25 °C at every temperature, which is a rough stand-in for a hot or concentrated bath, and its own entropy is counted in the energy. Bringing molecules together costs a gas's entropy here, so a barrier from the separate reactants probably grows too fast with temperature, by roughly 15 kJ/mol in 100 K, and these rates give no reliable activation energy."}, "known_errors": "These calculations missed their check against measurements, in every method. On 31 measured rates of molecules in water, ωB97M-V's barriers are 13 kJ/mol (17%) off on average, which is over a hundredfold in rate. It orders 49 of 53 clearly different pairs of molecules' rates rightly, but its differences are about as far off as the measured ones are large. Against 19 etch rates of Si, Ge and their compounds, each taken as one site's barrier, it's 27 kJ/mol (30%) off, and orders only 16 of 21 clear pairs rightly, so it doesn't predict selectivities. Its 22 activation energies are 30 kJ/mol (51%) too low on average. No molecule tested an oxidation, fluoride's attack on Si, or any bond of Si or Ge but Si–O, and nothing tested HfO₂, ZrO₂, a low-k film or any III–V compound but AlN. For metals, ωB97M-V's barriers are 15 kJ/mol (29%) too low on average for eight exchanges on dissolved Al and Ga. Against nine etch rates of metals' oxides they are 44 (54%) too low, and order only 8 of 14 clear pairs rightly. In our own tests, three new searches in place of the one, with an earlier and less thorough way of following them up, moved 102 barriers by 4 kJ/mol (6%) on average, 13 of them by over 10, and by at most 26. Converging and vibrating the structures again in a triple-zeta basis on every atom moved 21 smaller cases' barriers by 1.2 kJ/mol (1.4%) on average, and by at most 4. The forces leave out the grid's response. Adding it, on a finer grid, moved 34 structures' free energies by 0.3 kJ/mol on average (0.4% of a typical barrier), and by at most 3.", "separate_reactants": {"about": "The zero of every level is the cluster alone at 1 mol/L, and the etchant together with its waters at 1 mol/L, each in the continuum. Its metal has taken up no more water there, so the other levels include any that it then binds.", "cluster": {"centre": "Sn6", "centre's_charge": 2.08, "centre's_neighbours": [{"atoms": "Sn6–O5", "group": "O(Sn), which leaves", "length_ang": 1.966, "bond_order": 0.71, "charge": -1.02, "hydrogen_bonds_accepted": 0}, {"atoms": "Sn6–O7", "group": "OH", "length_ang": 1.97, "bond_order": 0.73, "charge": -0.92, "hydrogen_bonds_accepted": 0, "angle_from_the_leaving_atom": 111}, {"atoms": "Sn6–O8", "group": "OH", "length_ang": 1.966, "bond_order": 0.74, "charge": -0.9, "hydrogen_bonds_accepted": 0, "angle_from_the_leaving_atom": 115}, {"atoms": "Sn6–F9", "group": "F", "length_ang": 1.958, "bond_order": 0.55, "charge": -0.64, "hydrogen_bonds_accepted": 0, "angle_from_the_leaving_atom": 106}], "highest_filled_eV": -11.564, "lowest_empty_eV": -0.75}, "etchant_with_its_waters": {"molecules": "H₂O₂ + 3 H₂O", "highest_filled_eV": -10.452}}, "mechanism": "binding first: the metal takes a new group, beside its waters or in place of one, and the bond breaks afterwards", "lowest_path_found": [{"point": "the reactants' complex", "molecules": "Sn₂H₁₁O₉F + H₂O₂", "free_energy_at_25_C_kJ_per_mol": {"ωB97M-V": -86.8, "PBE0-D3(BJ)": -73.7, "r²SCAN-D4": -99.1, "LC-ωPBE-D3(BJ)": -82.7, "ωB97M-V in C-PCM": -94.2}, "energy_without_thermal_terms_by_ωB97M-V_kJ_per_mol": -174.4, "centre": "Sn6", "centre's_charge": 2.02, "centre's_neighbours": [{"atoms": "Sn6–O5", "group": "OH(Sn), which leaves", "length_ang": 2.1, "bond_order": 0.44, "charge": -0.85, "hydrogen_bonds_accepted": 0}, {"atoms": "Sn6–O7", "group": "OH₂", "length_ang": 2.213, "bond_order": 0.33, "charge": -0.71, "hydrogen_bonds_accepted": 0, "angle_from_the_leaving_atom": 81}, {"atoms": "Sn6–O8", "group": "OH", "length_ang": 2.025, "bond_order": 0.58, "charge": -0.89, "hydrogen_bonds_accepted": 1, "angle_from_the_leaving_atom": 89}, {"atoms": "Sn6–F9", "group": "F", "length_ang": 1.999, "bond_order": 0.48, "charge": -0.67, "hydrogen_bonds_accepted": 0, "angle_from_the_leaving_atom": 89}, {"atoms": "Sn6–O12", "group": "OH", "length_ang": 2.007, "bond_order": 0.64, "charge": -0.94, "hydrogen_bonds_accepted": 0, "angle_from_the_leaving_atom": 168}, {"atoms": "Sn6–O13", "group": "OH₂", "length_ang": 2.184, "bond_order": 0.35, "charge": -0.72, "hydrogen_bonds_accepted": 0, "angle_from_the_leaving_atom": 85}]}, {"point": "saddle 1", "what": "Between the two ends of its descents, Sn6–O10 forms.", "unstable_mode_per_cm": "90i", "that_mode_mostly_changes": ["Sn6–O10"], "free_energy_at_25_C_kJ_per_mol": {"ωB97M-V": -71.1, "PBE0-D3(BJ)": -54.1, "r²SCAN-D4": -84.0, "LC-ωPBE-D3(BJ)": -65.6, "ωB97M-V in C-PCM": -82.3}, "energy_without_thermal_terms_by_ωB97M-V_kJ_per_mol": -158.0, "centre": "Sn6", "centre's_charge": 2.02, "centre's_neighbours": [{"atoms": "Sn6–O5", "group": "OH(Sn), which leaves", "length_ang": 2.102, "bond_order": 0.43, "charge": -0.85, "hydrogen_bonds_accepted": 0}, {"atoms": "Sn6–O7", "group": "OH", "length_ang": 1.993, "bond_order": 0.66, "charge": -0.94, "hydrogen_bonds_accepted": 0, "angle_from_the_leaving_atom": 102}, {"atoms": "Sn6–O8", "group": "OH", "length_ang": 2.017, "bond_order": 0.6, "charge": -0.87, "hydrogen_bonds_accepted": 1, "angle_from_the_leaving_atom": 83}, {"atoms": "Sn6–F9", "group": "F", "length_ang": 2.005, "bond_order": 0.48, "charge": -0.67, "hydrogen_bonds_accepted": 0, "angle_from_the_leaving_atom": 155}, {"atoms": "Sn6–O10", "group": "OH(O)", "length_ang": 3.226, "bond_order": 0.05, "charge": -0.45, "hydrogen_bonds_accepted": 0, "angle_from_the_leaving_atom": 74}, {"atoms": "Sn6–O12", "group": "OH", "length_ang": 2.02, "bond_order": 0.61, "charge": -0.88, "hydrogen_bonds_accepted": 1, "angle_from_the_leaving_atom": 84}]}, {"point": "intermediate 1", "what": "an intermediate with the bond whole, and a new group other than water on the metal", "molecules": "Sn₂H₁₃O₁₁F", "free_energy_at_25_C_kJ_per_mol": {"ωB97M-V": -97.7, "PBE0-D3(BJ)": -79.4, "r²SCAN-D4": -113.4, "LC-ωPBE-D3(BJ)": -93.5, "ωB97M-V in C-PCM": -109.4}, "energy_without_thermal_terms_by_ωB97M-V_kJ_per_mol": -177.6, "centre": "Sn6", "centre's_charge": 1.99, "centre's_neighbours": [{"atoms": "Sn6–O5", "group": "OH(Sn), which leaves", "length_ang": 2.144, "bond_order": 0.39, "charge": -0.86, "hydrogen_bonds_accepted": 0}, {"atoms": "Sn6–O8", "group": "OH", "length_ang": 2.037, "bond_order": 0.57, "charge": -0.91, "hydrogen_bonds_accepted": 1, "angle_from_the_leaving_atom": 91}, {"atoms": "Sn6–F9", "group": "F", "length_ang": 2.011, "bond_order": 0.47, "charge": -0.68, "hydrogen_bonds_accepted": 0, "angle_from_the_leaving_atom": 169}, {"atoms": "Sn6–O11", "group": "OH(O)", "length_ang": 2.31, "bond_order": 0.27, "charge": -0.41, "hydrogen_bonds_accepted": 0, "angle_from_the_leaving_atom": 85}, {"atoms": "Sn6–O12", "group": "OH", "length_ang": 2.012, "bond_order": 0.62, "charge": -0.96, "hydrogen_bonds_accepted": 0, "angle_from_the_leaving_atom": 93}, {"atoms": "Sn6–O13", "group": "OH", "length_ang": 2.044, "bond_order": 0.54, "charge": -0.87, "hydrogen_bonds_accepted": 1, "angle_from_the_leaving_atom": 86}], "imaginary_modes_counted_as_real_per_cm": ["72i"]}, {"point": "saddle 2", "what": "Between the two ends of its descents, H20 moves from O10 to O1.", "unstable_mode_per_cm": "444i", "that_mode_mostly_changes": ["O1–H20", "O10–H20"], "free_energy_at_25_C_kJ_per_mol": {"ωB97M-V": -72.9, "PBE0-D3(BJ)": -61.8, "r²SCAN-D4": -92.1, "LC-ωPBE-D3(BJ)": -70.5, "ωB97M-V in C-PCM": -85.8}, "energy_without_thermal_terms_by_ωB97M-V_kJ_per_mol": -146.2, "centre": "Sn6", "centre's_charge": 1.99, "centre's_neighbours": [{"atoms": "Sn6–O5", "group": "OH(Sn), which leaves", "length_ang": 2.111, "bond_order": 0.44, "charge": -0.86, "hydrogen_bonds_accepted": 0}, {"atoms": "Sn6–O7", "group": "OH", "length_ang": 2.012, "bond_order": 0.64, "charge": -0.95, "hydrogen_bonds_accepted": 0, "angle_from_the_leaving_atom": 171}, {"atoms": "Sn6–O8", "group": "OH", "length_ang": 2.024, "bond_order": 0.59, "charge": -0.91, "hydrogen_bonds_accepted": 1, "angle_from_the_leaving_atom": 87}, {"atoms": "Sn6–F9", "group": "F", "length_ang": 2.005, "bond_order": 0.47, "charge": -0.67, "hydrogen_bonds_accepted": 0, "angle_from_the_leaving_atom": 89}, {"atoms": "Sn6–O10", "group": "OH(O)", "length_ang": 2.202, "bond_order": 0.36, "charge": -0.43, "hydrogen_bonds_accepted": 0, "angle_from_the_leaving_atom": 83}, {"atoms": "Sn6–O12", "group": "OH₂", "length_ang": 2.191, "bond_order": 0.34, "charge": -0.72, "hydrogen_bonds_accepted": 0, "angle_from_the_leaving_atom": 87}], "other_changing_bonds": [{"atoms": "O1–H20", "length_ang": 1.224, "bond_order": 0.4}, {"atoms": "O10–H20", "length_ang": 1.189, "bond_order": 0.43}]}, {"point": "intermediate 2", "what": "an intermediate with the bond whole, and a new group other than water on the metal", "molecules": "Sn₂H₁₃O₁₁F", "free_energy_at_25_C_kJ_per_mol": {"ωB97M-V": -102.5, "PBE0-D3(BJ)": -83.6, "r²SCAN-D4": -119.2, "LC-ωPBE-D3(BJ)": -97.6, "ωB97M-V in C-PCM": -117.7}, "energy_without_thermal_terms_by_ωB97M-V_kJ_per_mol": -179.4, "centre": "Sn6", "centre's_charge": 2.0, "centre's_neighbours": [{"atoms": "Sn6–O5", "group": "OH(Sn), which leaves", "length_ang": 2.095, "bond_order": 0.46, "charge": -0.85, "hydrogen_bonds_accepted": 0}, {"atoms": "Sn6–O7", "group": "OH", "length_ang": 2.008, "bond_order": 0.64, "charge": -0.95, "hydrogen_bonds_accepted": 0, "angle_from_the_leaving_atom": 173}, {"atoms": "Sn6–O8", "group": "OH₂", "length_ang": 2.176, "bond_order": 0.36, "charge": -0.74, "hydrogen_bonds_accepted": 0, "angle_from_the_leaving_atom": 88}, {"atoms": "Sn6–F9", "group": "F", "length_ang": 2.006, "bond_order": 0.47, "charge": -0.68, "hydrogen_bonds_accepted": 0, "angle_from_the_leaving_atom": 90}, {"atoms": "Sn6–O10", "group": "O(O)", "length_ang": 2.077, "bond_order": 0.53, "charge": -0.58, "hydrogen_bonds_accepted": 0, "angle_from_the_leaving_atom": 89}, {"atoms": "Sn6–O12", "group": "OH₂", "length_ang": 2.15, "bond_order": 0.38, "charge": -0.74, "hydrogen_bonds_accepted": 0, "angle_from_the_leaving_atom": 84}]}, {"point": "saddle 3", "what": "Between the two ends of its descents, Sn6–O5 breaks and H16 moves from O12 to O3.", "unstable_mode_per_cm": "60i", "that_mode_mostly_changes": ["O5–Sn6"], "free_energy_at_25_C_kJ_per_mol": {"ωB97M-V": -52.1, "PBE0-D3(BJ)": -38.8, "r²SCAN-D4": -70.0, "LC-ωPBE-D3(BJ)": -49.3, "ωB97M-V in C-PCM": -59.1}, "energy_without_thermal_terms_by_ωB97M-V_kJ_per_mol": -129.2, "centre": "Sn6", "centre's_charge": 1.99, "centre's_neighbours": [{"atoms": "Sn6–O5", "group": "OH(Sn), which leaves", "length_ang": 3.317, "bond_order": 0.03, "charge": -0.88, "hydrogen_bonds_accepted": 1}, {"atoms": "Sn6–O7", "group": "OH", "length_ang": 1.998, "bond_order": 0.67, "charge": -0.94, "hydrogen_bonds_accepted": 0, "angle_from_the_leaving_atom": 176}, {"atoms": "Sn6–O8", "group": "OH", "length_ang": 2.031, "bond_order": 0.57, "charge": -0.87, "hydrogen_bonds_accepted": 1, "angle_from_the_leaving_atom": 70}, {"atoms": "Sn6–F9", "group": "F", "length_ang": 2.022, "bond_order": 0.47, "charge": -0.68, "hydrogen_bonds_accepted": 0, "angle_from_the_leaving_atom": 83}, {"atoms": "Sn6–O10", "group": "O(O)", "length_ang": 2.047, "bond_order": 0.59, "charge": -0.58, "hydrogen_bonds_accepted": 0, "angle_from_the_leaving_atom": 64}, {"atoms": "Sn6–O12", "group": "OH", "length_ang": 2.065, "bond_order": 0.51, "charge": -0.87, "hydrogen_bonds_accepted": 1, "angle_from_the_leaving_atom": 89}], "other_changing_bonds": [{"atoms": "O3–H16", "length_ang": 1.054, "bond_order": 0.6}, {"atoms": "O12–H16", "length_ang": 1.448, "bond_order": 0.23}]}, {"point": "the products' complex", "molecules": "SnH₇O₆F + SnH₆O₅", "free_energy_at_25_C_kJ_per_mol": {"ωB97M-V": -64.2, "PBE0-D3(BJ)": -51.1, "r²SCAN-D4": -80.7, "LC-ωPBE-D3(BJ)": -59.6, "ωB97M-V in C-PCM": -61.0}, "energy_without_thermal_terms_by_ωB97M-V_kJ_per_mol": -149.5, "centre": "Sn6", "centre's_charge": 1.99, "centre's_neighbours": [{"atoms": "Sn6–O5", "group": "OH(Sn), which leaves", "length_ang": 3.98, "bond_order": 0, "charge": -0.85, "hydrogen_bonds_accepted": 2}, {"atoms": "Sn6–O7", "group": "OH", "length_ang": 2.02, "bond_order": 0.62, "charge": -0.96, "hydrogen_bonds_accepted": 0}, {"atoms": "Sn6–O8", "group": "OH", "length_ang": 2.02, "bond_order": 0.62, "charge": -0.96, "hydrogen_bonds_accepted": 0}, {"atoms": "Sn6–F9", "group": "F", "length_ang": 2.007, "bond_order": 0.46, "charge": -0.68, "hydrogen_bonds_accepted": 0}, {"atoms": "Sn6–O10", "group": "O(O)", "length_ang": 2.097, "bond_order": 0.47, "charge": -0.53, "hydrogen_bonds_accepted": 1}, {"atoms": "Sn6–O12", "group": "OH₂", "length_ang": 2.199, "bond_order": 0.34, "charge": -0.71, "hydrogen_bonds_accepted": 0}, {"atoms": "Sn6–O13", "group": "OH₂", "length_ang": 2.196, "bond_order": 0.34, "charge": -0.72, "hydrogen_bonds_accepted": 0}]}], "barrier": {"at_25_C_kJ_per_mol": {"ωB97M-V": 50.4, "PBE0-D3(BJ)": 44.8, "r²SCAN-D4": 49.2, "LC-ωPBE-D3(BJ)": 48.3, "ωB97M-V in C-PCM": 58.6}, "range_over_the_methods_kJ_per_mol": 13.8, "that_range_as_percent_of_ωB97M-V's_barrier": 27, "by_ωB97M-V_it_runs": "from intermediate 2 to saddle 3", "its_parts_by_ωB97M-V_kJ_per_mol": {"energy_in_a_vacuum": 96.8, "the_continuum": -46.5, "zero_point_energy": -1.1, "thermal_enthalpy": -1.7, "minus_T_times_entropy": 3.0}, "the_same_rise_by_the_structures'_B3LYP-D4_kJ_per_mol": 44.1}, "rates": [{"celsius": 25, "barrier_by_ωB97M-V_kJ_per_mol": 50.4, "log10_of_the_rate_per_second_with_1_mol_per_L_of_etchant": {"ωB97M-V": 4.0, "PBE0-D3(BJ)": 4.9, "r²SCAN-D4": 4.2, "LC-ωPBE-D3(BJ)": 4.3, "ωB97M-V in C-PCM": 2.5}}, {"celsius": 80, "barrier_by_ωB97M-V_kJ_per_mol": 50.8, "log10_of_the_rate_per_second_with_1_mol_per_L_of_etchant": {"ωB97M-V": 5.3, "PBE0-D3(BJ)": 6.2, "r²SCAN-D4": 5.5, "LC-ωPBE-D3(BJ)": 5.6, "ωB97M-V in C-PCM": 4.1}}], "another_path": {"mechanism": "binding first: the metal takes a new group, beside its waters or in place of one, and the bond breaks afterwards", "points": ["the reactants' complex", "saddle 1", "intermediate 1", "saddle 2", "intermediate 2", {"point": "saddle 4", "what": "Between the two ends of its descents, H19 moves from O8 to O13 and H26 moves from O13 to O5.", "unstable_mode_per_cm": "594i", "that_mode_mostly_changes": ["O13–H26", "O5–H26"], "free_energy_at_25_C_kJ_per_mol": {"ωB97M-V": -38.7, "PBE0-D3(BJ)": -31.6, "r²SCAN-D4": -63.9, "LC-ωPBE-D3(BJ)": -35.6, "ωB97M-V in C-PCM": -44.9}, "energy_without_thermal_terms_by_ωB97M-V_kJ_per_mol": -113.5, "centre": "Sn6", "centre's_charge": 1.98, "centre's_neighbours": [{"atoms": "Sn6–O5", "group": "OH₂(Sn), which leaves", "length_ang": 2.411, "bond_order": 0.22, "charge": -0.74, "hydrogen_bonds_accepted": 0}, {"atoms": "Sn6–O7", "group": "OH₂", "length_ang": 2.184, "bond_order": 0.35, "charge": -0.72, "hydrogen_bonds_accepted": 0, "angle_from_the_leaving_atom": 83}, {"atoms": "Sn6–O8", "group": "OH", "length_ang": 2.046, "bond_order": 0.57, "charge": -0.89, "hydrogen_bonds_accepted": 1, "angle_from_the_leaving_atom": 88}, {"atoms": "Sn6–F9", "group": "F", "length_ang": 2.003, "bond_order": 0.48, "charge": -0.67, "hydrogen_bonds_accepted": 0, "angle_from_the_leaving_atom": 173}, {"atoms": "Sn6–O10", "group": "O(O)", "length_ang": 2.05, "bond_order": 0.57, "charge": -0.57, "hydrogen_bonds_accepted": 0, "angle_from_the_leaving_atom": 86}, {"atoms": "Sn6–O12", "group": "OH", "length_ang": 2.005, "bond_order": 0.64, "charge": -0.94, "hydrogen_bonds_accepted": 0, "angle_from_the_leaving_atom": 82}], "other_changing_bonds": [{"atoms": "O5–H26", "length_ang": 1.197, "bond_order": 0.43}, {"atoms": "O8–H19", "length_ang": 1.623, "bond_order": 0.15}, {"atoms": "O13–H26", "length_ang": 1.229, "bond_order": 0.4}]}, {"point": "intermediate 3", "what": "an intermediate with the bond whole, and a new group other than water on the metal", "molecules": "Sn₂H₁₃O₁₁F", "free_energy_at_25_C_kJ_per_mol": {"ωB97M-V": -54.3, "PBE0-D3(BJ)": -40.0, "r²SCAN-D4": -74.2, "LC-ωPBE-D3(BJ)": -49.5, "ωB97M-V in C-PCM": -55.2}, "energy_without_thermal_terms_by_ωB97M-V_kJ_per_mol": -130.8, "centre": "Sn6", "centre's_charge": 1.98, "centre's_neighbours": [{"atoms": "Sn6–O5", "group": "OH₂(Sn), which leaves", "length_ang": 2.498, "bond_order": 0.17, "charge": -0.68, "hydrogen_bonds_accepted": 0}, {"atoms": "Sn6–O7", "group": "OH", "length_ang": 2.005, "bond_order": 0.65, "charge": -0.95, "hydrogen_bonds_accepted": 0, "angle_from_the_leaving_atom": 173}, {"atoms": "Sn6–O8", "group": "OH", "length_ang": 2.042, "bond_order": 0.54, "charge": -0.87, "hydrogen_bonds_accepted": 1, "angle_from_the_leaving_atom": 83}, {"atoms": "Sn6–F9", "group": "F", "length_ang": 2.017, "bond_order": 0.46, "charge": -0.68, "hydrogen_bonds_accepted": 0, "angle_from_the_leaving_atom": 81}, {"atoms": "Sn6–O10", "group": "O(O)", "length_ang": 2.099, "bond_order": 0.51, "charge": -0.57, "hydrogen_bonds_accepted": 0, "angle_from_the_leaving_atom": 78}, {"atoms": "Sn6–O12", "group": "OH", "length_ang": 2.052, "bond_order": 0.53, "charge": -0.86, "hydrogen_bonds_accepted": 1, "angle_from_the_leaving_atom": 84}]}, {"point": "saddle 5", "what": "Between the two ends of its descents, Sn6–O5 breaks and H20 moves from O8 to O1.", "unstable_mode_per_cm": "482i", "that_mode_mostly_changes": ["O8–H20", "O1–H20"], "free_energy_at_25_C_kJ_per_mol": {"ωB97M-V": -50.0, "PBE0-D3(BJ)": -33.9, "r²SCAN-D4": -69.5, "LC-ωPBE-D3(BJ)": -44.8, "ωB97M-V in C-PCM": -47.0}, "energy_without_thermal_terms_by_ωB97M-V_kJ_per_mol": -121.9, "centre": "Sn6", "centre's_charge": 1.99, "centre's_neighbours": [{"atoms": "Sn6–O5", "group": "OH₂(Sn), which leaves", "length_ang": 2.63, "bond_order": 0.13, "charge": -0.67, "hydrogen_bonds_accepted": 0}, {"atoms": "Sn6–O7", "group": "OH", "length_ang": 2.002, "bond_order": 0.65, "charge": -0.94, "hydrogen_bonds_accepted": 0, "angle_from_the_leaving_atom": 173}, {"atoms": "Sn6–O8", "group": "OH", "length_ang": 2.083, "bond_order": 0.48, "charge": -0.8, "hydrogen_bonds_accepted": 1, "angle_from_the_leaving_atom": 75}, {"atoms": "Sn6–F9", "group": "F", "length_ang": 2.001, "bond_order": 0.48, "charge": -0.67, "hydrogen_bonds_accepted": 0, "angle_from_the_leaving_atom": 82}, {"atoms": "Sn6–O10", "group": "O(O)", "length_ang": 2.104, "bond_order": 0.47, "charge": -0.53, "hydrogen_bonds_accepted": 1, "angle_from_the_leaving_atom": 84}, {"atoms": "Sn6–O12", "group": "OH", "length_ang": 2.01, "bond_order": 0.63, "charge": -0.94, "hydrogen_bonds_accepted": 0, "angle_from_the_leaving_atom": 78}], "other_changing_bonds": [{"atoms": "O1–H20", "length_ang": 1.169, "bond_order": 0.46}, {"atoms": "O8–H20", "length_ang": 1.245, "bond_order": 0.38}]}, "the products' complex"], "barrier_at_25_C_kJ_per_mol": {"ωB97M-V": 63.7, "PBE0-D3(BJ)": 52.0, "r²SCAN-D4": 55.3, "LC-ωPBE-D3(BJ)": 62.0, "ωB97M-V in C-PCM": 72.8}}, "net_reaction": {"about": "That bond's reaction with the neutral reagent, between separate molecules in the continuum with no explicit water, each at 1 mol/L but for water, which is pure. Against eight measured equilibria, ωB97M-V's net reactions are 28 kJ/mol (109%) too favourable for the four in which HF replaces a borate's OH, and 6 (47%) off on average for the rest.", "smiles": "OO + [OH][Sn]([OH])([OH])[O][Sn]([OH])([OH])[F] >> O[O][Sn]([OH])([OH])[F] + [OH][Sn]([OH])([OH])[OH]", "free_energy_at_25_C_kJ_per_mol": {"ωB97M-V": 17.9, "PBE0-D3(BJ)": 18.0, "r²SCAN-D4": 13.8, "LC-ωPBE-D3(BJ)": 20.2, "CCSD(T)": 22.3, "ωB97M-V in C-PCM": 19.8}, "energy_without_thermal_terms_by_ωB97M-V_kJ_per_mol": 31.6}, "other_saddles_or_held_points": {"about": "These are the structures' own B3LYP-D4 energies, with no thermal terms, above the reactants' complex. None is on the paths above.", "list": [{"between": ["the reactants' complex", "intermediate 2"], "is_a_saddle": true, "energy_kJ_per_mol": 54.2, "changing_bonds_ang": ["Sn–O 3.15"]}, {"between": ["the products' complex", "intermediate 1"], "is_a_saddle": true, "energy_kJ_per_mol": 71.7, "changing_bonds_ang": ["O–Sn 3.10"]}]}, "starts_in_the_search": 8534, "series": ["M(OH)₂F–OM(OH)₃, in which what changes is the element M", "Sn(OH)₂F–OSn(OH)₃ with each etchant"], "structures_ang": {"the separate cluster": ["O -0.708 2.551 1.496", "Sn 0.516 1.326 0.551", "O 2.090 2.367 -0.033", "O 0.858 -0.186 1.799", "O -0.402 0.440 -0.965", "Sn -0.742 -1.487 -1.156", "O -0.110 -2.466 0.432", "O -2.524 -1.957 -1.842", "F 0.331 -2.078 -2.684", "H -0.805 3.397 1.025", "H 2.650 1.856 -0.644", "H 1.758 -0.177 2.167", "H 0.307 -1.806 1.039", "H -3.220 -1.780 -1.185"], "the reactants' complex": ["O 0.204 0.635 -3.408", "Sn -0.093 1.422 -1.600", "O -1.951 1.531 -0.830", "O 0.053 3.332 -2.261", "O -0.134 -0.637 -0.959", "Sn 0.624 -1.782 0.631", "O 2.506 -0.801 0.006", "O -1.267 -2.377 1.042", "F 1.066 -3.242 -0.661", "O -3.037 -0.477 1.530", "O -2.200 0.691 1.643", "O 1.600 -2.556 2.204", "O 0.355 0.043 1.801", "O 1.388 1.548 -0.212", "H 0.239 1.339 -4.077", "H -2.341 2.406 -0.994", "H -0.066 3.967 -1.537", "H 2.332 0.178 -0.135", "H -1.278 -3.038 1.754", "H -0.625 0.279 1.850", "H -2.158 1.042 0.698", "H -2.373 -1.212 1.351", "H 1.935 -3.443 1.993", "H -0.583 -1.198 -1.613", "H 0.771 0.805 1.322", "H 3.214 -0.874 0.670", "H 1.818 2.419 -0.208"], "saddle 1": ["O 2.038 -0.765 -2.320", "Sn 0.712 -1.364 -0.932", "O 2.238 -1.276 0.686", "O -1.068 -0.994 -2.162", "O 0.401 0.703 -0.448", "Sn -1.132 1.893 0.359", "O -1.137 3.468 -0.863", "O -2.328 0.502 -0.481", "F -2.567 2.364 1.679", "O -0.424 -0.287 2.627", "O 0.972 0.090 2.663", "O 0.299 2.450 1.670", "O 0.953 -3.304 -1.418", "O -0.540 -1.870 0.588", "H 2.021 0.199 -2.432", "H 3.076 -0.843 0.445", "H -1.537 -1.807 -2.420", "H -1.667 3.297 -1.659", "H 1.577 -3.402 -2.156", "H -0.397 -2.796 0.843", "H 1.862 -0.770 1.465", "H -0.070 3.011 2.373", "H 0.905 1.037 2.342", "H -3.272 0.715 -0.414", "H 1.261 1.125 -0.282", "H -1.713 -0.440 -1.604", "H -0.463 -0.936 1.850"], "intermediate 1": ["O 1.807 0.671 -2.507", "Sn 0.566 1.310 -1.058", "O -0.877 1.784 0.303", "O 0.910 3.262 -1.421", "O 0.034 -0.691 -0.586", "Sn -0.208 -1.850 1.202", "O -1.119 1.180 -2.539", "O -2.098 -2.360 0.637", "F -0.597 -2.618 3.018", "O -2.779 -0.180 1.930", "O -1.348 -0.003 1.991", "O 0.717 -3.457 0.419", "O 1.417 -0.837 1.918", "O 2.012 1.196 0.554", "H 1.922 -0.292 -2.479", "H -0.772 2.684 0.650", "H 1.586 3.376 -2.108", "H -1.908 1.699 -2.301", "H -2.204 -2.277 -0.324", "H 1.367 -0.689 2.876", "H -1.170 0.793 1.332", "H -2.830 -1.013 1.376", "H 1.680 -3.379 0.506", "H 0.013 -1.262 -1.371", "H 1.829 0.374 1.167", "H -0.889 1.435 -3.450", "H 2.939 1.143 0.264"], "saddle 2": ["O -1.137 -2.172 0.226", "Sn 0.132 -1.686 -1.334", "O -0.644 -1.450 -3.152", "O 0.707 -3.596 -1.629", "O -0.434 0.278 -0.771", "Sn -0.258 1.382 1.021", "O 0.047 2.184 2.840", "O 0.500 2.891 -0.094", "F -2.201 1.860 0.882", "O -0.963 -0.491 1.942", "O 0.003 -1.024 2.865", "O 1.720 0.466 1.235", "O -0.279 2.243 -2.595", "O 1.987 -1.115 -0.788", "H -1.027 -3.083 0.545", "H -1.064 -0.582 -3.272", "H 0.018 -4.106 -2.083", "H -0.785 2.240 3.337", "H 0.003 2.747 -1.791", "H -1.085 -1.365 1.145", "H -0.368 -0.754 3.725", "H 1.700 -0.099 2.032", "H 1.931 -0.164 0.461", "H -0.447 0.908 -1.545", "H 0.474 3.734 0.385", "H -1.139 2.616 -2.842", "H 2.608 -1.861 -0.744"], "intermediate 2": ["O -1.295 1.674 -2.153", "Sn -1.085 -0.218 -1.463", "O -2.455 -1.127 -2.648", "O -0.271 -2.054 -1.009", "O 0.594 0.479 -0.307", "Sn 1.290 0.130 1.638", "O 1.729 -0.290 3.552", "O -0.790 0.083 2.278", "F 3.153 -0.082 0.929", "O 1.433 2.182 1.928", "O 1.300 2.915 0.685", "O 0.954 -1.939 1.163", "O 0.416 -0.284 -3.171", "O -2.241 0.010 0.233", "H -1.863 2.178 -1.550", "H -3.036 -0.466 -3.057", "H -0.914 -2.773 -1.116", "H 2.688 -0.253 3.696", "H 1.062 -1.007 -3.085", "H -1.045 0.830 2.846", "H 2.224 3.129 0.463", "H 0.410 -2.079 0.271", "H 0.503 -2.436 1.867", "H 0.725 1.441 -0.447", "H 0.939 0.528 -3.289", "H -1.456 0.058 1.471", "H -2.969 -0.631 0.274"], "saddle 3": ["O 1.761 3.062 -0.070", "Sn 1.214 1.238 0.560", "O -0.872 1.752 0.661", "O 1.484 1.614 2.520", "O 0.916 -0.749 0.782", "Sn -1.941 -1.617 -0.662", "O -3.676 -2.233 -1.438", "O -0.577 -1.126 -2.084", "F -1.115 -3.462 -0.589", "O -1.969 -1.444 1.378", "O -0.905 -2.129 2.071", "O -2.525 0.362 -0.601", "O 3.353 0.641 0.143", "O 0.890 0.885 -1.558", "H 1.976 3.627 0.689", "H -1.570 1.180 0.116", "H 1.390 0.804 3.046", "H -3.676 -3.195 -1.572", "H 3.698 -0.078 0.702", "H 0.595 1.651 -2.077", "H -0.107 -1.626 1.742", "H -2.696 0.728 -1.483", "H -1.206 1.825 1.572", "H -0.021 -1.886 -2.320", "H 1.295 -1.275 0.060", "H 3.996 1.370 0.207", "H 0.288 0.082 -1.796"], "the products' complex": ["O 3.382 -0.893 -1.957", "Sn 1.518 -1.380 -1.349", "O 1.647 -3.274 -1.935", "O 0.471 0.036 -2.321", "O 1.688 -0.781 0.583", "Sn -1.549 1.484 1.063", "O -3.568 1.465 1.056", "O -1.153 1.913 2.996", "F -1.542 3.395 0.451", "O -1.345 -0.600 1.177", "O -0.460 -1.039 2.229", "O 0.625 1.606 0.758", "O -1.573 1.020 -1.083", "O -0.508 -2.003 -0.785", "H 3.597 0.024 -1.720", "H 2.527 -3.454 -2.305", "H 1.058 0.700 -2.720", "H -3.903 0.590 1.307", "H -0.737 0.671 -1.551", "H -0.911 -1.433 -0.034", "H 0.414 -1.060 1.762", "H 1.102 0.716 0.719", "H -1.923 1.743 -1.629", "H -1.977 2.130 3.460", "H 2.611 -0.786 0.889", "H 1.075 2.140 1.435", "H -0.567 -2.930 -0.497"], "saddle 4": ["O 0.993 -3.075 -0.465", "Sn 1.353 -1.203 -1.048", "O 2.317 0.007 0.230", "O 0.099 -0.503 -2.461", "O -0.357 -0.732 0.292", "Sn -1.520 1.378 0.369", "O -1.844 0.978 -1.753", "O -0.938 1.538 2.324", "F -2.572 3.075 0.217", "O 0.188 2.186 -0.425", "O 1.197 2.381 0.590", "O -3.097 0.185 0.703", "O 0.096 -0.811 2.660", "O 2.912 -1.653 -2.256", "H 1.607 -3.690 -0.899", "H 3.258 0.064 -0.009", "H 0.522 -0.419 -3.332", "H -2.690 0.540 -1.949", "H -0.321 0.107 2.778", "H -1.073 -1.370 0.116", "H 1.701 1.521 0.522", "H -3.330 0.192 1.645", "H -1.096 0.384 -2.127", "H -0.477 -1.446 3.121", "H -0.150 2.112 2.343", "H -0.091 -0.890 1.448", "H 3.314 -0.855 -2.635"], "intermediate 3": ["O -0.956 2.052 -0.387", "Sn 0.583 1.161 -1.609", "O 1.597 1.261 0.292", "O -0.854 0.891 -2.993", "O -0.244 -0.793 -0.663", "Sn -1.065 -1.181 1.664", "O -1.628 -1.720 3.511", "O -2.054 0.574 1.330", "F -2.514 -2.151 0.651", "O 0.191 -2.836 1.369", "O 1.194 -2.640 0.346", "O 0.536 -0.003 2.177", "O 2.002 -0.091 -2.315", "O 1.266 2.956 -2.203", "H -1.655 2.474 -0.914", "H 1.165 0.729 1.092", "H -0.485 0.445 -3.772", "H 1.953 -2.269 0.834", "H -2.970 0.410 1.053", "H -1.431 1.443 0.318", "H -2.423 -2.276 3.489", "H 1.228 -0.528 2.613", "H 2.517 0.953 0.219", "H 0.470 -1.500 -0.564", "H 2.698 0.419 -2.759", "H -0.915 -1.160 -1.269", "H 1.796 3.382 -1.510"], "saddle 5": ["O -0.687 1.630 -0.231", "Sn 0.627 0.899 -1.723", "O 1.963 0.696 -0.024", "O -0.851 0.538 -3.046", "O -0.064 -1.182 -0.770", "Sn -0.808 -1.420 1.742", "O -1.598 -1.551 3.577", "O -2.063 0.029 0.926", "F -2.048 -2.774 0.949", "O 0.641 0.072 2.063", "O 0.113 1.343 2.497", "O 0.687 -2.757 1.603", "O 2.033 -0.163 -2.698", "O 1.187 2.801 -2.067", "H -1.173 2.420 -0.517", "H 1.498 0.398 0.841", "H -1.646 1.053 -2.835", "H -0.109 1.777 1.643", "H -2.745 -0.376 0.366", "H -1.426 0.873 0.268", "H -1.087 -1.028 4.216", "H 1.509 -2.394 1.971", "H 2.701 0.082 -0.182", "H 0.659 -1.833 -0.845", "H 1.700 -0.448 -3.564", "H -0.787 -1.537 -1.321", "H 1.776 2.851 -2.837"]}, "run_times": ["search by a learned potential (OrbMol-v2) plus a model of solvation (27 atoms): 758 s on 32 vCPUs (AMD EPYC).", "convergence of saddles, with the descents to their ends, by B3LYP-D4 in C-PCM water, in PySCF, 14 runs (27 atoms): 518 to 2,516 s each on 16 vCPUs (AMD EPYC, Intel Xeon).", "relaxation of the lowest candidates by B3LYP-D4 in C-PCM water, in PySCF, 10 runs (27 atoms): 257 to 705 s each on 16 vCPUs (AMD EPYC, Intel Xeon).", "search by a learned potential (OrbMol-v2) plus a model of solvation, 5 runs (13 to 27 atoms): 121 to 1,999 s each on 16 vCPUs (AMD EPYC).", "vibrations by B3LYP-D4 in C-PCM water, in PySCF, 12 runs (27 atoms): 587 to 1,622 s each on 32 vCPUs (AMD EPYC, Intel Xeon).", "def2-TZVPD single points in PySCF, in four functionals in SMD water, and in ωB97M-V also in C-PCM and a vacuum, 20 runs (27 atoms): 748 to 1,164 s each on 8 vCPUs (AMD EPYC, Intel Xeon).", "relaxation of the lowest candidates by B3LYP-D4 in C-PCM water, in PySCF (14 atoms): 300 s on 8 vCPUs (AMD EPYC).", "vibrations by B3LYP-D4 in C-PCM water, in PySCF (14 atoms): 251 s on 16 vCPUs (AMD EPYC).", "relaxation of the lowest candidates by B3LYP-D4 in C-PCM water, in PySCF, 4 runs (4 to 13 atoms): 19 to 201 s each on 4 vCPUs (AMD EPYC, Intel Xeon).", "vibrations by B3LYP-D4 in C-PCM water, in PySCF, 4 runs (4 to 13 atoms): 13 to 215 s each on 4 vCPUs (AMD EPYC, Intel Xeon).", "search by a learned potential (OrbMol-v2) plus a model of solvation, 3 runs (4 to 9 atoms): 60 to 223 s each on 4 vCPUs (AMD EPYC).", "def2-TZVPD single points in PySCF, in four functionals in SMD water, and in ωB97M-V also in C-PCM and a vacuum, 5 runs (4 to 14 atoms): 22 to 237 s each on 4 vCPUs (AMD EPYC, Intel Xeon)."]}